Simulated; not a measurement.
{"material": "Zr₃In on CdSe(0001)", "family": "metallic compounds on III–V and II–VI semiconductors", "design": {"semiconductor": "CdSe", "face": "(0001)", "contact": "Zr3In"}, "name": "Zr₃In on CdSe(0001)", "semiconductor": "CdSe", "semiconductor_face": "(0001)", "contact": "Zr3In", "contact_structure": "relaxed from COD 1539279", "contact_space_group": "Pm-3m", "spin": "none, so any magnetic order is left out", "terminating_element": null, "segregated_element": null, "method": "Periodic cells of alternating semiconductor and contact, each with two interfaces and its own orientation of the contact, which takes the strain. The learned potential PET-MAD chose each cell's endings and arrangement. Our DFT code then relaxed all but the semiconductor's middle in r²SCAN (PAW, 480 eV). A barrier joins r²SCAN's Fermi level to the bulk's HSE06 band edges through the electrostatic potential in that middle, with spin–orbit coupling in the valence edge. It is the named face's, and the interface energy is the mean of that face's and the opposite one's. The interface energy is against the bulk semiconductor and the strained contact, whose strain energy is the learned potential's, at the chemical potentials given, which are in the middle of any range that is left free, and against the pure element for any added atoms. That with no reservoir has each cell at the potentials that favour it least, of those that the two crystals allow. A relaxation has settled once its forces are under 0.12 eV/Å and the next step promises under 0.03 eV, or once they are under 0.35 eV/Å and two steps have gained under 0.03 eV.", "check_against_measurements": {"summary": "This method failed its comparison with measurements on such contacts. Against 47 published barriers of cleanly laid contacts on III–V crystals, nearly all pure metals and two on an antimony-covered face, it was 0.30 eV off (root mean square), and 0.19 eV too low on average. The difference between two contacts on one crystal was 0.22 eV off, which is worse than the 0.17 eV of predicting none, though the difference between two semiconductors under one metal did beat that. These compounds, the ordered alloys and interface energies are unchecked. So these values are this method's, and aren't known to be a real contact's.", "properties": {}}, "notes": ["on this polar face the barrier is rough, as the potential's slope in the semiconductor's middle is followed in a straight line to the face", "every interface is clean and at 0 K; the search lets the outer 3 to 4 Å of each crystal mix, which for a reactive metal can take up most or all of the contact, as that may be only 11 Å thick", "the search is short and can miss the lowest arrangement, and the barriers have no image lowering or band bending", "the k-mesh is shifted to leave out the zone's centre, so states at a band's very edge aren't sampled; a negative barrier means that the Fermi level lies in the band, and its size is rough", "VASP supplied the band edges' small steps from the k-mesh to the true extrema, and the spin–orbit shift", "the search could add or remove outer atoms, so the element that meets the contact needn't be the one that usually ends this face", "the comparison with measurements above has no II–VI crystal; in a separate one, electron barriers on ZnS, ZnTe and CdTe were nearly 0.4 eV too low"], "caution": "Some of these results are doubtful; see the notes after them.", "electron_barrier_eV": -0.58, "hole_barrier_eV": 1.99, "hse06_band_gap_eV": 1.41, "interface_energy_J_per_m2": -0.57, "interface_energy_with_no_reservoir_J_per_m2": 0.05, "values_are": "means over the cells", "cells_without_a_result": 0, "barrier_standard_error_eV": 0.14, "barrier_standard_error_is": "from these cells' scatter", "chemical_potentials_against_the_elements_eV": {"Cd": -0.76, "Se": -0.76, "Zr": -0.2, "In": -0.61}, "cells": [{"contact_face": "(110)", "contact_strains_percent": [6.5, -4.6], "area_angstrom2": 114.5, "formula": "Cd49In16Se60Zr54", "electron_barrier_eV": -0.71, "hole_barrier_eV": 2.13, "interface_energy_J_per_m2": -0.63, "rough_electron_barrier_at_the_opposite_face_eV": 0.48, "k_mesh": [4, 2, 1], "largest_force_eV_per_angstrom": 0.074, "relaxation_settled": true, "thickest_mixed_layer_angstrom": 1.2, "contact_atoms": 70, "contact_atoms_over_3.6_angstrom_from_the_semiconductors": 37, "structure_from_the_learned_potential": {"lattice_angstrom": [[0.0, 7.528, 0.0], [-15.211, -3.764, 0.0], [0.331, 1.826, 40.414]], "species": ["Zr", "Zr", "Zr", "Zr", "Zr", "Zr", "Zr", "Zr", "In", "Zr", "In", "In", "Zr", "In", "Zr", "Zr", "Se", "Se", "Zr", "Zr", "Zr", "Zr", "Zr", "Zr", "Se", "Se", "Se", "Cd", "Se", "Se", "Se", "Se", "Cd", "Cd", "Cd", "Cd", "Cd", "Cd", "Se", "Se", "Se", "Se", "Se", "Se", "Se", "Cd", "Cd", "Cd", "Cd", "Cd", "Cd", "Cd", "Se", "Se", "Se", "Se", "Se", "Se", "Se", "Cd", "Cd", "Cd", "Cd", "Cd", "Cd", "Cd", "Se", "Se", "Se", "Se", "Se", "Se", "Se", "Cd", "Cd", "Cd", "Cd", "Cd", "Cd", "Cd", "Se", "Se", "Se", "Se", "Se", "Se", "Se", "Cd", "Cd", "Cd", "Cd", "Cd", "Cd", "Cd", "Se", "Se", "Se", "Se", "Se", "Se", "Se", "Cd", "Cd", "Cd", "Cd", "Cd", "Cd", "Cd", "Se", "Se", "Se", "Se", "Se", "Se", "Se", "Cd", "Cd", "Cd", "Cd", "Cd", "Cd", "Cd", "Se", "Se", "Se", "Se", "Se", "Se", "Se", "Se", "Se", "Zr", "Zr", "Zr", "Zr", "Zr", "Zr", "Zr", "Zr", "Zr", "In", "Zr", "In", "Zr", "Zr", "In", "In", "Zr", "Zr", "Zr", "Zr", "Zr", "Zr", "Zr", "Zr", "In", "In", "In", "In", "Zr", "Zr", "Zr", "Zr", "Zr", "Zr", "Zr", "Zr", "Zr", "Zr", "Zr", "Zr", "In", "In", "In", "In", "Zr", "Zr", "Zr", "Zr"], "cartesian_positions_angstrom": [[-4.642, 3.511, -17.867], [-0.806, 6.185, -17.893], [-6.49, -1.483, -17.735], [-8.301, 0.993, -17.583], [-10.275, 3.246, -17.552], [-2.738, 1.006, -17.719], [-12.186, -2.059, -17.583], [-14.146, 0.197, -17.618], [-9.24, -1.633, -16.412], [-7.348, 3.588, -16.276], [-13.189, 2.822, -16.311], [-2.001, 3.55, -16.416], [-3.821, 6.071, -16.253], [-5.53, 1.113, -16.145], [-15.107, -2.341, -15.977], [-11.063, 0.771, -15.815], [-1.441, 6.866, -15.414], [-13.075, -0.8, -15.222], [-11.256, 4.55, -14.535], [-4.639, 3.728, -14.504], [-6.722, -1.217, -14.438], [-15.297, 0.747, -14.396], [-2.906, 1.211, -14.308], [-8.407, 1.546, -14.213], [-9.572, -0.917, -13.839], [-7.144, 3.825, -13.539], [-4.172, 6.256, -13.512], [-13.867, 3.197, -13.452], [-10.848, 2.159, -13.338], [-0.504, 1.93, -13.314], [-6.936, 0.486, -12.33], [-12.494, -2.44, -12.231], [-2.518, 3.76, -12.261], [-13.456, 0.193, -11.996], [-4.643, 1.735, -11.738], [-0.654, 5.935, -11.676], [-10.2, 4.093, -11.323], [-8.075, -1.775, -11.202], [-2.16, 3.845, -9.495], [-0.057, 7.457, -9.492], [-6.422, 3.859, -9.556], [-4.335, 0.165, -9.438], [-13.066, -0.041, -9.355], [-8.696, -0.015, -9.195], [-10.837, 3.62, -8.868], [-15.272, -1.272, -8.475], [-10.859, -1.275, -8.386], [-13.188, 2.435, -8.41], [-6.419, -1.193, -8.391], [-8.416, 2.527, -8.404], [-2.239, 6.369, -8.418], [-4.32, 2.636, -8.392], [-15.211, -1.255, -5.757], [-10.865, -1.255, -5.757], [-13.038, 2.509, -5.757], [-6.519, -1.255, -5.757], [-8.692, 2.509, -5.757], [-2.173, 6.273, -5.757], [-4.346, 2.509, -5.757], [-13.038, 0.0, -4.877], [-8.692, 0.0, -4.877], [-10.865, 3.764, -4.877], [-4.346, 0.0, -4.877], [-6.519, 3.764, -4.877], [0.0, 0.0, -4.877], [-2.173, 3.764, -4.877], [-13.038, 0.0, -2.212], [-8.692, 0.0, -2.212], [-10.865, 3.764, -2.212], [-4.346, 0.0, -2.212], [-6.519, 3.764, -2.212], [0.0, 0.0, -2.212], [-2.173, 3.764, -2.212], [-15.211, -1.255, -1.332], [-10.865, -1.255, -1.332], [-13.038, 2.509, -1.332], [-6.519, -1.255, -1.332], [-8.692, 2.509, -1.332], [-2.173, 6.273, -1.332], [-4.346, 2.509, -1.332], [-15.211, -1.255, 1.332], [-10.865, -1.255, 1.332], [-13.038, 2.509, 1.332], [-6.519, -1.255, 1.332], [-8.692, 2.509, 1.332], [-2.173, 6.273, 1.332], [-4.346, 2.509, 1.332], [-13.038, 0.0, 2.212], [-8.692, 0.0, 2.212], [-10.865, 3.764, 2.212], [-4.346, 0.0, 2.212], [-6.519, 3.764, 2.212], [0.0, 0.0, 2.212], [-2.173, 3.764, 2.212], [-13.038, 0.0, 4.877], [-8.692, 0.0, 4.877], [-10.865, 3.764, 4.877], [-4.346, 0.0, 4.877], [-6.519, 3.764, 4.877], [0.0, 0.0, 4.877], [-2.173, 3.764, 4.877], [-15.211, -1.255, 5.757], [-10.865, -1.255, 5.757], [-13.038, 2.509, 5.757], [-6.519, -1.255, 5.757], [-8.692, 2.509, 5.757], [-2.173, 6.273, 5.757], [-4.346, 2.509, 5.757], [-15.199, -1.309, 8.465], [-10.914, -1.299, 8.519], [-13.071, 2.593, 8.405], [-6.541, -1.226, 8.438], [-8.685, 2.494, 8.459], [-2.152, 6.249, 8.402], [-4.404, 2.489, 8.488], [-8.739, -0.015, 9.206], [-2.173, 3.743, 9.156], [-4.326, -0.059, 9.227], [-13.058, 0.086, 9.227], [-0.041, 7.482, 9.381], [-10.872, 3.688, 9.345], [-6.567, 3.808, 9.335], [-13.929, 0.91, 11.675], [-10.808, 2.758, 11.954], [-4.058, 6.448, 11.842], [-7.404, 4.649, 11.867], [-2.199, 3.625, 11.902], [-0.724, 0.004, 12.105], [-5.748, 1.814, 12.081], [-9.071, -0.061, 12.192], [-12.538, -2.05, 12.196], [-15.067, -1.298, 12.806], [-3.133, 1.277, 12.757], [-11.696, 0.359, 13.153], [-4.825, 4.165, 13.01], [-9.959, 5.067, 13.204], [-6.443, -0.535, 13.145], [-8.26, 2.367, 13.186], [-13.463, 3.12, 13.189], [-1.878, 5.557, 13.778], [-10.946, 2.61, 15.085], [-9.103, -0.038, 15.056], [-7.293, 4.85, 15.031], [-5.567, 2.143, 14.932], [-12.734, -2.18, 15.027], [-14.72, 0.221, 15.141], [-3.514, 0.028, 15.211], [-0.531, 0.952, 15.961], [-2.494, 2.908, 15.989], [-4.444, 4.965, 16.175], [-11.897, 0.119, 16.619], [-10.014, 5.026, 16.585], [-8.217, 2.475, 16.568], [-6.346, -0.1, 16.555], [-13.739, 2.632, 16.457], [-5.335, 2.685, 17.963], [-1.499, 5.618, 17.619], [-9.104, 0.004, 18.123], [-12.755, -2.611, 18.098], [-7.222, 5.082, 18.125], [-3.402, 0.409, 18.052], [-10.956, 2.472, 18.27], [-14.746, -0.414, 18.082], [-4.286, 5.35, 19.381], [-0.505, 0.644, 19.306], [-8.12, 2.586, 19.708], [-11.906, -0.124, 19.757], [-2.399, 3.011, 19.356], [-13.827, 2.155, 19.612], [-6.199, 0.196, 19.594], [-9.987, 4.98, 19.768], [-3.316, 0.404, 21.065], [-14.795, -0.539, 21.223], [-7.107, 5.214, 21.14], [-10.916, 2.414, 21.421], [-5.199, 2.812, 21.071], [-1.491, 5.53, 20.871], [-9.014, 0.06, 21.123], [-12.86, -2.825, 21.119]]}, "structure_relaxed_in_r2scan": {"lattice_angstrom": [[0.0, 7.528, 0.0], [-15.211, -3.764, 0.0], [0.37, 1.738, 40.433]], "species": ["Zr", "Zr", "Zr", "Zr", "Zr", "Zr", "Zr", "Zr", "In", "Zr", "In", "In", "Zr", "In", "Zr", "Zr", "Se", "Se", "Zr", "Zr", "Zr", "Zr", "Zr", "Zr", "Se", "Se", "Se", "Cd", "Se", "Se", "Se", "Se", "Cd", "Cd", "Cd", "Cd", "Cd", "Cd", "Se", "Se", "Se", "Se", "Se", "Se", "Se", "Cd", "Cd", "Cd", "Cd", "Cd", "Cd", "Cd", "Se", "Se", "Se", "Se", "Se", "Se", "Se", "Cd", "Cd", "Cd", "Cd", "Cd", "Cd", "Cd", "Se", "Se", "Se", "Se", "Se", "Se", "Se", "Cd", "Cd", "Cd", "Cd", "Cd", "Cd", "Cd", "Se", "Se", "Se", "Se", "Se", "Se", "Se", "Cd", "Cd", "Cd", "Cd", "Cd", "Cd", "Cd", "Se", "Se", "Se", "Se", "Se", "Se", "Se", "Cd", "Cd", "Cd", "Cd", "Cd", "Cd", "Cd", "Se", "Se", "Se", "Se", "Se", "Se", "Se", "Cd", "Cd", "Cd", "Cd", "Cd", "Cd", "Cd", "Se", "Se", "Se", "Se", "Se", "Se", "Se", "Se", "Se", "Zr", "Zr", "Zr", "Zr", "Zr", "Zr", "Zr", "Zr", "Zr", "In", "Zr", "In", "Zr", "Zr", "In", "In", "Zr", "Zr", "Zr", "Zr", "Zr", "Zr", "Zr", "Zr", "In", "In", "In", "In", "Zr", "Zr", "Zr", "Zr", "Zr", "Zr", "Zr", "Zr", "Zr", "Zr", "Zr", "Zr", "In", "In", "In", "In", "Zr", "Zr", "Zr", "Zr"], "cartesian_positions_angstrom": [[-4.635, 3.513, -17.972], [-0.822, 6.133, -17.972], [-6.417, -1.495, -17.768], [-8.293, 0.997, -17.644], [-10.249, 3.297, -17.59], [-2.734, 0.988, -17.795], [-12.161, -2.054, -17.661], [-14.184, 0.136, -17.708], [-9.19, -1.625, -16.398], [-7.324, 3.593, -16.355], [-13.226, 2.8, -16.36], [-1.993, 3.548, -16.485], [-3.783, 6.097, -16.336], [-5.54, 1.128, -16.171], [-15.084, -2.332, -16.047], [-10.998, 0.801, -15.862], [-1.384, 6.855, -15.446], [-13.066, -0.778, -15.293], [-11.329, 4.557, -14.666], [-4.626, 3.814, -14.594], [-6.699, -1.191, -14.411], [-15.291, 0.813, -14.494], [-2.901, 1.25, -14.414], [-8.362, 1.507, -14.287], [-9.619, -0.919, -13.885], [-7.135, 3.828, -13.626], [-4.135, 6.355, -13.589], [-13.793, 3.095, -13.38], [-10.78, 2.229, -13.428], [-0.516, 1.985, -13.423], [-6.934, 0.508, -12.318], [-12.489, -2.41, -12.283], [-2.507, 3.743, -12.3], [-13.434, 0.206, -12.05], [-4.579, 1.684, -11.824], [-0.701, 5.9, -11.705], [-10.173, 4.146, -11.324], [-8.082, -1.73, -11.18], [-2.178, 3.811, -9.47], [-0.085, 7.447, -9.508], [-6.412, 3.858, -9.503], [-4.324, 0.138, -9.45], [-13.081, -0.048, -9.358], [-8.685, 0.005, -9.115], [-10.891, 3.622, -8.861], [-15.278, -1.29, -8.493], [-10.875, -1.276, -8.414], [-13.218, 2.426, -8.427], [-6.406, -1.203, -8.403], [-8.458, 2.576, -8.431], [-2.246, 6.33, -8.433], [-4.338, 2.592, -8.404], [-15.211, -1.255, -5.757], [-10.865, -1.255, -5.757], [-13.038, 2.509, -5.757], [-6.519, -1.255, -5.757], [-8.692, 2.509, -5.757], [-2.173, 6.273, -5.757], [-4.346, 2.509, -5.757], [-13.038, 0.0, -4.877], [-8.692, 0.0, -4.877], [-10.865, 3.764, -4.877], [-4.346, 0.0, -4.877], [-6.519, 3.764, -4.877], [0.0, 0.0, -4.877], [-2.173, 3.764, -4.877], [-13.038, 0.0, -2.212], [-8.692, 0.0, -2.212], [-10.865, 3.764, -2.212], [-4.346, 0.0, -2.212], [-6.519, 3.764, -2.212], [0.0, 0.0, -2.212], [-2.173, 3.764, -2.212], [-15.211, -1.255, -1.332], [-10.865, -1.255, -1.332], [-13.038, 2.509, -1.332], [-6.519, -1.255, -1.332], [-8.692, 2.509, -1.332], [-2.173, 6.273, -1.332], [-4.346, 2.509, -1.332], [-15.211, -1.255, 1.332], [-10.865, -1.255, 1.332], [-13.038, 2.509, 1.332], [-6.519, -1.255, 1.332], [-8.692, 2.509, 1.332], [-2.173, 6.273, 1.332], [-4.346, 2.509, 1.332], [-13.038, 0.0, 2.212], [-8.692, 0.0, 2.212], [-10.865, 3.764, 2.212], [-4.346, 0.0, 2.212], [-6.519, 3.764, 2.212], [0.0, 0.0, 2.212], [-2.173, 3.764, 2.212], [-13.038, 0.0, 4.877], [-8.692, 0.0, 4.877], [-10.865, 3.764, 4.877], [-4.346, 0.0, 4.877], [-6.519, 3.764, 4.877], [0.0, 0.0, 4.877], [-2.173, 3.764, 4.877], [-15.211, -1.255, 5.757], [-10.865, -1.255, 5.757], [-13.038, 2.509, 5.757], [-6.519, -1.255, 5.757], [-8.692, 2.509, 5.757], [-2.173, 6.273, 5.757], [-4.346, 2.509, 5.757], [-15.186, -1.317, 8.483], [-10.888, -1.271, 8.5], [-13.045, 2.615, 8.374], [-6.563, -1.221, 8.412], [-8.664, 2.486, 8.441], [-2.119, 6.286, 8.422], [-4.387, 2.501, 8.467], [-8.725, -0.001, 9.337], [-2.161, 3.765, 9.173], [-4.354, -0.05, 9.246], [-13.033, 0.098, 9.23], [0.009, 7.473, 9.474], [-10.841, 3.715, 9.329], [-6.55, 3.807, 9.368], [-13.91, 1.056, 11.588], [-10.799, 2.861, 11.907], [-4.118, 6.521, 11.795], [-7.439, 4.736, 11.815], [-2.231, 3.69, 11.89], [-0.804, 0.063, 12.407], [-5.801, 1.879, 12.079], [-9.118, 0.02, 12.193], [-12.557, -1.938, 12.228], [-15.091, -1.148, 12.75], [-3.195, 1.367, 12.797], [-11.755, 0.476, 13.176], [-4.845, 4.225, 13.022], [-9.971, 5.139, 13.207], [-6.432, -0.495, 13.139], [-8.297, 2.469, 13.16], [-13.429, 3.248, 13.171], [-1.887, 5.48, 13.993], [-10.994, 2.634, 15.112], [-9.131, 0.022, 15.095], [-7.338, 4.904, 15.009], [-5.66, 2.178, 14.936], [-12.731, -2.087, 15.086], [-14.714, 0.214, 15.167], [-3.736, -0.054, 15.114], [-0.682, 0.763, 15.326], [-2.542, 2.826, 15.962], [-4.49, 4.908, 16.139], [-11.921, 0.123, 16.749], [-10.0, 5.053, 16.592], [-8.216, 2.482, 16.581], [-6.376, -0.082, 16.65], [-13.806, 2.721, 16.412], [-5.306, 2.63, 17.957], [-1.482, 5.488, 17.464], [-9.08, -0.023, 18.148], [-12.675, -2.666, 18.129], [-7.198, 5.038, 18.101], [-3.385, 0.346, 17.95], [-10.92, 2.421, 18.261], [-14.79, -0.657, 18.002], [-4.296, 5.318, 19.311], [-0.47, 0.488, 19.224], [-8.09, 2.537, 19.686], [-11.811, -0.18, 19.781], [-2.405, 2.941, 19.32], [-13.795, 2.009, 19.514], [-6.151, 0.162, 19.608], [-9.93, 4.95, 19.758], [-3.273, 0.323, 20.973], [-14.767, -0.658, 21.132], [-7.09, 5.165, 21.106], [-10.881, 2.37, 21.408], [-5.172, 2.748, 21.061], [-1.471, 5.417, 20.774], [-8.933, 0.042, 21.163], [-12.856, -2.931, 21.081]]}}, {"contact_face": "(111)", "contact_strains_percent": [5.1, 5.1], "area_angstrom2": 114.5, "formula": "Cd48In17Se58Zr53", "electron_barrier_eV": -0.44, "hole_barrier_eV": 1.85, "interface_energy_J_per_m2": -0.52, "rough_electron_barrier_at_the_opposite_face_eV": -0.1, "k_mesh": [4, 4, 1], "largest_force_eV_per_angstrom": 0.079, "relaxation_settled": true, "thickest_mixed_layer_angstrom": 3.3, "contact_atoms": 70, "contact_atoms_over_3.6_angstrom_from_the_semiconductors": 39, "structure_from_the_learned_potential": {"lattice_angstrom": [[-2.173, 11.292, 0.0], [-8.692, -7.528, 0.0], [2.126, -2.354, 40.666]], "species": ["Zr", "Zr", "Zr", "Zr", "Zr", "Zr", "Zr", "In", "In", "Zr", "In", "Zr", "Se", "Se", "In", "In", "Zr", "Zr", "In", "Zr", "Zr", "Zr", "Zr", "Zr", "Zr", "Se", "Se", "Se", "Se", "Se", "Zr", "Cd", "Cd", "Cd", "Cd", "Cd", "Cd", "Se", "Se", "Se", "Se", "Se", "Se", "Se", "Cd", "Cd", "Cd", "Cd", "Cd", "Cd", "Cd", "Se", "Se", "Se", "Se", "Se", "Se", "Se", "Cd", "Cd", "Cd", "Cd", "Cd", "Cd", "Cd", "Se", "Se", "Se", "Se", "Se", "Se", "Se", "Cd", "Cd", "Cd", "Cd", "Cd", "Cd", "Cd", "Se", "Se", "Se", "Se", "Se", "Se", "Se", "Cd", "Cd", "Cd", "Cd", "Cd", "Cd", "Cd", "Se", "Se", "Se", "Se", "Se", "Se", "Se", "Cd", "Cd", "Cd", "Cd", "Cd", "Cd", "Cd", "Se", "Se", "Se", "Se", "Se", "Se", "Se", "Cd", "Cd", "Cd", "Cd", "Cd", "Cd", "Cd", "Se", "Se", "Se", "Se", "Se", "Se", "Se", "Se", "Zr", "Zr", "Zr", "Zr", "Zr", "Zr", "Zr", "Zr", "In", "In", "Se", "Zr", "In", "In", "Zr", "In", "Zr", "Zr", "Zr", "Zr", "Zr", "Zr", "Zr", "Zr", "Zr", "Zr", "Zr", "Zr", "Zr", "Zr", "Zr", "Zr", "In", "In", "In", "Zr", "Zr", "Zr", "Zr", "Zr", "Zr", "Zr", "Zr", "Zr", "In", "In", "In"], "cartesian_positions_angstrom": [[-7.443, 3.368, -17.243], [-9.195, -2.814, -17.236], [-4.093, 4.008, -17.181], [-7.242, -5.389, -17.22], [-5.985, -2.212, -17.169], [-2.81, -1.662, -17.046], [-1.914, 10.369, -17.082], [-6.135, 6.482, -17.095], [-8.255, 0.153, -16.962], [-2.882, 7.027, -16.914], [-1.864, 1.47, -16.931], [-5.004, 0.935, -16.81], [-2.28, 4.694, -15.38], [-5.832, 3.268, -15.134], [-7.446, -3.496, -14.865], [-9.002, 2.211, -14.783], [-4.3, -3.145, -14.64], [-7.709, 5.274, -14.624], [-3.279, 8.85, -14.501], [-8.702, -6.402, -14.48], [-6.521, -0.6, -14.405], [-3.166, -0.21, -14.294], [-4.488, 5.656, -14.307], [-3.542, 2.65, -14.111], [-9.694, -0.996, -14.04], [-8.038, 0.883, -12.759], [-4.904, -1.637, -12.49], [-1.684, 1.701, -12.488], [-6.235, 6.429, -12.494], [-9.116, 4.686, -12.384], [-6.5, -3.927, -12.154], [-2.707, 10.439, -11.925], [-2.31, 4.58, -11.874], [-3.211, 7.422, -11.862], [-4.75, 1.041, -11.803], [-5.263, 3.814, -11.737], [-8.474, -1.655, -11.34], [-6.546, -3.766, -9.415], [-4.311, 7.575, -9.41], [-2.22, 11.184, -9.386], [-6.518, 3.812, -9.375], [-2.199, 3.81, -9.29], [-4.367, 0.113, -9.31], [-8.672, -0.069, -9.197], [-8.733, -5.083, -8.451], [-2.209, 6.303, -8.352], [-6.449, -1.234, -8.371], [-8.699, 2.5, -8.444], [-2.219, -1.236, -8.391], [-4.384, 2.586, -8.353], [-6.473, 6.292, -8.428], [-8.692, -5.018, -5.757], [-2.173, 6.273, -5.757], [-6.519, -1.255, -5.757], [-8.692, 2.509, -5.757], [-2.173, -1.255, -5.757], [-4.346, 2.509, -5.757], [-6.519, 6.273, -5.757], [-6.519, -3.764, -4.877], [-8.692, 0.0, -4.877], [-4.346, 0.0, -4.877], [-6.519, 3.764, -4.877], [0.0, 0.0, -4.877], [-2.173, 3.764, -4.877], [-4.346, 7.528, -4.877], [-6.519, -3.764, -2.212], [-8.692, 0.0, -2.212], [-4.346, 0.0, -2.212], [-6.519, 3.764, -2.212], [0.0, 0.0, -2.212], [-2.173, 3.764, -2.212], [-4.346, 7.528, -2.212], [-8.692, -5.018, -1.332], [-2.173, 6.273, -1.332], [-6.519, -1.255, -1.332], [-8.692, 2.509, -1.332], [-2.173, -1.255, -1.332], [-4.346, 2.509, -1.332], [-6.519, 6.273, -1.332], [-8.692, -5.018, 1.332], [-2.173, 6.273, 1.332], [-6.519, -1.255, 1.332], [-8.692, 2.509, 1.332], [-2.173, -1.255, 1.332], [-4.346, 2.509, 1.332], [-6.519, 6.273, 1.332], [-6.519, -3.764, 2.212], [-8.692, 0.0, 2.212], [-4.346, 0.0, 2.212], [-6.519, 3.764, 2.212], [0.0, 0.0, 2.212], [-2.173, 3.764, 2.212], [-4.346, 7.528, 2.212], [-6.519, -3.764, 4.877], [-8.692, 0.0, 4.877], [-4.346, 0.0, 4.877], [-6.519, 3.764, 4.877], [0.0, 0.0, 4.877], [-2.173, 3.764, 4.877], [-4.346, 7.528, 4.877], [-8.692, -5.018, 5.757], [-2.173, 6.273, 5.757], [-6.519, -1.255, 5.757], [-8.692, 2.509, 5.757], [-2.173, -1.255, 5.757], [-4.346, 2.509, 5.757], [-6.519, 6.273, 5.757], [-8.591, -5.047, 8.575], [-2.195, 6.218, 8.4], [-6.507, -1.134, 8.462], [-8.649, 2.4, 8.455], [-2.151, -1.247, 8.452], [-4.369, 2.477, 8.402], [-6.594, 6.305, 8.414], [-2.158, 3.686, 9.149], [-4.364, 7.517, 9.136], [-6.519, 3.784, 9.17], [-6.476, -3.6, 9.345], [-2.094, 11.207, 9.29], [-4.292, 0.005, 9.368], [-8.765, -0.088, 9.38], [-2.879, 3.828, 11.756], [-4.53, 6.937, 11.755], [-5.602, -2.613, 11.875], [-6.511, 4.021, 11.842], [-10.673, 2.759, 11.896], [-9.22, -0.982, 11.947], [-3.628, 0.572, 11.958], [-7.424, -5.178, 13.022], [-6.856, 6.425, 13.082], [-4.676, 2.676, 13.382], [-8.618, 3.664, 13.444], [-7.729, -2.531, 13.541], [-2.79, 5.782, 13.523], [-1.543, 0.011, 13.652], [-9.881, 0.923, 13.679], [-4.848, -0.872, 13.781], [-1.464, 3.055, 13.899], [-4.504, 8.378, 13.949], [-7.018, 1.37, 14.113], [-7.239, -5.296, 15.794], [-3.996, 4.204, 15.975], [-10.481, 2.999, 16.005], [-6.097, 6.688, 16.05], [-6.189, -2.21, 16.13], [-7.193, 3.52, 16.079], [-9.451, -2.675, 16.19], [-5.094, 1.023, 16.213], [-2.813, 7.354, 16.235], [-8.294, 0.206, 16.239], [-2.952, -1.344, 16.262], [-1.956, 1.571, 16.319], [-7.649, -3.386, 18.608], [-3.256, 9.266, 18.625], [-5.49, 2.986, 18.519], [-4.347, -2.75, 18.633], [-8.731, 2.285, 18.545], [-2.243, 3.583, 18.611], [-6.554, -0.307, 18.655], [-8.714, -6.477, 18.581], [-4.392, 6.066, 18.569], [-9.78, -0.872, 18.707], [-3.345, 0.4, 18.728], [-7.689, 5.44, 18.45], [-2.546, 5.412, 21.157], [-4.729, -0.899, 21.192], [-9.122, 4.18, 21.014], [-7.985, -1.514, 21.23], [-1.489, -0.237, 21.16], [-5.828, 4.835, 21.004], [-10.169, 1.079, 21.107], [-3.755, 2.325, 21.064], [-5.772, -3.981, 21.004], [-4.67, 7.992, 21.125], [-6.982, 1.659, 21.012], [-9.101, -4.606, 21.12]]}, "structure_relaxed_in_r2scan": {"lattice_angstrom": [[-2.173, 11.292, 0.0], [-8.692, -7.528, 0.0], [2.156, -2.359, 40.733]], "species": ["Zr", "Zr", "Zr", "Zr", "Zr", "Zr", "Zr", "In", "In", "Zr", "In", "Zr", "Se", "Se", "In", "In", "Zr", "Zr", "In", "Zr", "Zr", "Zr", "Zr", "Zr", "Zr", "Se", "Se", "Se", "Se", "Se", "Zr", "Cd", "Cd", "Cd", "Cd", "Cd", "Cd", "Se", "Se", "Se", "Se", "Se", "Se", "Se", "Cd", "Cd", "Cd", "Cd", "Cd", "Cd", "Cd", "Se", "Se", "Se", "Se", "Se", "Se", "Se", "Cd", "Cd", "Cd", "Cd", "Cd", "Cd", "Cd", "Se", "Se", "Se", "Se", "Se", "Se", "Se", "Cd", "Cd", "Cd", "Cd", "Cd", "Cd", "Cd", "Se", "Se", "Se", "Se", "Se", "Se", "Se", "Cd", "Cd", "Cd", "Cd", "Cd", "Cd", "Cd", "Se", "Se", "Se", "Se", "Se", "Se", "Se", "Cd", "Cd", "Cd", "Cd", "Cd", "Cd", "Cd", "Se", "Se", "Se", "Se", "Se", "Se", "Se", "Cd", "Cd", "Cd", "Cd", "Cd", "Cd", "Cd", "Se", "Se", "Se", "Se", "Se", "Se", "Se", "Se", "Zr", "Zr", "Zr", "Zr", "Zr", "Zr", "Zr", "Zr", "In", "In", "Se", "Zr", "In", "In", "Zr", "In", "Zr", "Zr", "Zr", "Zr", "Zr", "Zr", "Zr", "Zr", "Zr", "Zr", "Zr", "Zr", "Zr", "Zr", "Zr", "Zr", "In", "In", "In", "Zr", "Zr", "Zr", "Zr", "Zr", "Zr", "Zr", "Zr", "Zr", "In", "In", "In"], "cartesian_positions_angstrom": [[-7.463, 3.364, -17.263], [-9.165, -2.887, -17.298], [-4.151, 4.013, -17.27], [-7.271, -5.476, -17.189], [-6.035, -2.18, -17.17], [-2.86, -1.642, -17.121], [-1.917, 10.334, -17.092], [-6.199, 6.473, -17.109], [-8.268, 0.149, -16.97], [-2.904, 6.978, -16.981], [-1.889, 1.469, -16.89], [-4.968, 0.804, -16.864], [-2.29, 4.653, -15.459], [-5.811, 3.344, -15.154], [-7.487, -3.52, -14.813], [-8.972, 2.142, -14.795], [-4.297, -3.144, -14.668], [-7.692, 5.262, -14.568], [-3.252, 8.813, -14.551], [-8.706, -6.568, -14.499], [-6.504, -0.637, -14.35], [-3.078, -0.228, -14.267], [-4.399, 5.733, -14.274], [-3.518, 2.652, -14.143], [-9.66, -1.063, -14.066], [-8.054, 0.853, -12.721], [-4.779, -1.659, -12.46], [-1.722, 1.683, -12.481], [-6.164, 6.426, -12.475], [-9.123, 4.789, -12.366], [-6.421, -3.847, -12.128], [-2.756, 10.409, -11.931], [-2.372, 4.574, -11.911], [-3.076, 7.452, -11.859], [-4.809, 1.046, -11.868], [-5.252, 3.796, -11.773], [-8.512, -1.666, -11.361], [-6.553, -3.722, -9.384], [-4.304, 7.588, -9.402], [-2.212, 11.223, -9.364], [-6.514, 3.824, -9.377], [-2.206, 3.822, -9.283], [-4.368, 0.124, -9.322], [-8.686, -0.048, -9.194], [-8.74, -5.055, -8.471], [-2.218, 6.308, -8.36], [-6.455, -1.196, -8.387], [-8.695, 2.522, -8.466], [-2.213, -1.223, -8.416], [-4.386, 2.591, -8.37], [-6.485, 6.312, -8.458], [-8.692, -5.018, -5.757], [-2.173, 6.273, -5.757], [-6.519, -1.255, -5.757], [-8.692, 2.509, -5.757], [-2.173, -1.255, -5.757], [-4.346, 2.509, -5.757], [-6.519, 6.273, -5.757], [-6.519, -3.764, -4.877], [-8.692, 0.0, -4.877], [-4.346, 0.0, -4.877], [-6.519, 3.764, -4.877], [0.0, 0.0, -4.877], [-2.173, 3.764, -4.877], [-4.346, 7.528, -4.877], [-6.519, -3.764, -2.212], [-8.692, 0.0, -2.212], [-4.346, 0.0, -2.212], [-6.519, 3.764, -2.212], [0.0, 0.0, -2.212], [-2.173, 3.764, -2.212], [-4.346, 7.528, -2.212], [-8.692, -5.018, -1.332], [-2.173, 6.273, -1.332], [-6.519, -1.255, -1.332], [-8.692, 2.509, -1.332], [-2.173, -1.255, -1.332], [-4.346, 2.509, -1.332], [-6.519, 6.273, -1.332], [-8.692, -5.018, 1.332], [-2.173, 6.273, 1.332], [-6.519, -1.255, 1.332], [-8.692, 2.509, 1.332], [-2.173, -1.255, 1.332], [-4.346, 2.509, 1.332], [-6.519, 6.273, 1.332], [-6.519, -3.764, 2.212], [-8.692, 0.0, 2.212], [-4.346, 0.0, 2.212], [-6.519, 3.764, 2.212], [0.0, 0.0, 2.212], [-2.173, 3.764, 2.212], [-4.346, 7.528, 2.212], [-6.519, -3.764, 4.877], [-8.692, 0.0, 4.877], [-4.346, 0.0, 4.877], [-6.519, 3.764, 4.877], [0.0, 0.0, 4.877], [-2.173, 3.764, 4.877], [-4.346, 7.528, 4.877], [-8.692, -5.018, 5.757], [-2.173, 6.273, 5.757], [-6.519, -1.255, 5.757], [-8.692, 2.509, 5.757], [-2.173, -1.255, 5.757], [-4.346, 2.509, 5.757], [-6.519, 6.273, 5.757], [-8.599, -5.04, 8.536], [-2.19, 6.229, 8.379], [-6.515, -1.142, 8.429], [-8.655, 2.417, 8.446], [-2.155, -1.254, 8.429], [-4.366, 2.482, 8.383], [-6.584, 6.298, 8.393], [-2.16, 3.705, 9.178], [-4.357, 7.515, 9.167], [-6.511, 3.782, 9.204], [-6.472, -3.617, 9.339], [-2.112, 11.223, 9.306], [-4.303, 0.001, 9.353], [-8.757, -0.079, 9.394], [-2.858, 3.788, 11.751], [-4.534, 6.896, 11.754], [-5.665, -2.624, 11.812], [-6.518, 3.99, 11.874], [-10.694, 2.768, 11.88], [-9.202, -0.971, 11.934], [-3.64, 0.487, 11.945], [-7.452, -5.166, 13.004], [-6.858, 6.441, 13.09], [-4.616, 2.592, 13.38], [-8.667, 3.67, 13.437], [-7.73, -2.516, 13.563], [-2.781, 5.761, 13.525], [-1.547, 0.019, 13.687], [-9.896, 0.9, 13.708], [-4.725, -1.035, 13.812], [-1.432, 3.079, 13.966], [-4.472, 8.323, 13.953], [-7.09, 1.443, 14.147], [-7.201, -5.297, 15.83], [-4.001, 4.209, 15.967], [-10.464, 2.986, 16.007], [-6.143, 6.69, 16.04], [-6.197, -2.167, 16.157], [-7.178, 3.565, 16.082], [-9.509, -2.576, 16.183], [-5.064, 0.998, 16.204], [-2.8, 7.357, 16.28], [-8.308, 0.248, 16.295], [-2.865, -1.321, 16.299], [-1.966, 1.578, 16.363], [-7.689, -3.369, 18.59], [-3.244, 9.279, 18.685], [-5.467, 2.949, 18.538], [-4.313, -2.735, 18.635], [-8.672, 2.315, 18.567], [-2.216, 3.621, 18.623], [-6.528, -0.289, 18.693], [-8.694, -6.49, 18.6], [-4.393, 6.05, 18.586], [-9.786, -0.845, 18.745], [-3.34, 0.406, 18.766], [-7.677, 5.456, 18.484], [-2.54, 5.418, 21.206], [-4.698, -0.866, 21.243], [-9.104, 4.158, 21.042], [-8.002, -1.52, 21.257], [-1.477, -0.255, 21.218], [-5.89, 4.84, 21.064], [-10.179, 1.099, 21.167], [-3.774, 2.353, 21.101], [-5.794, -3.936, 21.027], [-4.691, 7.961, 21.15], [-6.975, 1.662, 21.061], [-9.077, -4.619, 21.125]]}}], "notes_on_the_results": {"notes": ["in cells 1 and 2 the two interfaces together are rich in the semiconductor's anions, as the search could choose among a face's endings and add atoms; a real contact with fewer to draw on could have another barrier", "at electron barriers under 0.16 eV the Fermi level is inside r²SCAN's own conduction band, whose electrons may hold the barrier up", "in 1 of its 2 cells the two crystals have mixed, so the interface isn't abrupt: the barrier there is that of the mixed layer found, and not of the contact's own crystal and face, and the interface energy includes the heat of that reaction, as far as this thin cell and short search let it go", "the search could add or remove atoms at the chemical potentials given, as if from a reservoir, and the interface energy includes what that gained; had the two crystals been their only source, with pure elements left over, the same cells would give 0.05 J/m², or less if those elements reacted in turn", "the calculated gap is 0.2 to 0.4 eV narrower than the measured one"]}, "run_times": ["structure search with the learned potential PET-MAD, 2 runs (176 to 179 atoms): 664 to 683 s each on 16 vCPUs (AMD EPYC).", "r²SCAN relaxation in our DFT code, 2 runs (176 to 179 atoms): 380 to 400 s each on 60 vCPUs (AMD EPYC, Intel Xeon).", "r²SCAN single point in our DFT code (179 atoms): 794 s on 60 vCPUs (AMD EPYC).", "r²SCAN single point in our DFT code (176 atoms): 351 s on 60 vCPUs (Intel Xeon)."]}